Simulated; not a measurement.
{"series": "Core levels of the products of the adsorption of SF6 on bare silicides and aluminides", "what_changes": "the compound", "about": "These values are gathered from the members' own records, and the series may have further members that aren't given here. A pair of members is compared in the methods that have both. The methods disagree on it if two put it in opposite orders, each by more than any stated margin, and it's otherwise too close to tell if one is within that margin. Signs are counted likewise. A percentage is null where the mean size is within the margin. Agreement between methods doesn't show that they're right.", "quantities": [{"quantity": "S 2p3/2 binding energy from the Fermi level, in eV", "methods_and_checks": ["Plane-wave PAW DFT in VASP 6.6.1, as the difference of total energies with and without a core hole, corrected on a surface for the hole's periodic images. Each functional takes the same structure, which r²SCAN+rVV10 in our DFT code relaxed, mostly from a learned potential's proposal. Each element's binding energies are tied to one measured line, so the functionals' agreement on their size shows little, and it's their changes between members that test them. The runs have a frozen core, and on our test molecules r²SCAN's 2p shifts of Al, Si, P and S were on average 6 to 7% larger than all-electron PySCF's, by up to 0.6 eV, and some metals' were off by as large a share or more. A small shift whose initial- and final-state parts nearly cancel can be off by a larger one. A member with unlike atoms of an element gives the sort that its note names. Unless the quantity names an element, that atom can be of another element from one member to the next, as the one that binds comes first. Outside metals each face has its own zero, its vacuum level, so a change of binding energy between faces includes that of their potentials, and spectra wouldn't show it as it stands. Members can differ in their site and coverage, and their own records have the known errors."], "members": [{"member": "bare C54-TiSi₂(001)", "note": "2p3/2 of S in F3S, bonded to 3 F, and to Si of the surface; its sort is unchecked against measurements", "r²SCAN": 166.55, "RPBE": 166.37, "PBEsol": 166.38}, {"member": "bare CoSi₂(111), ending in a Si–Co–Si trilayer", "note": "2p3/2 of S in F3S, bonded to 3 F, and to Co of the surface; its sort is unchecked against measurements", "r²SCAN": 167.51, "RPBE": 167.32, "PBEsol": 167.32}, {"member": "bare NiSi(010), in the setting Pnma, whose b is the shortest axis", "note": "2p3/2 of S in F3S, bonded to 3 F, and to Ni of the surface; its sort is unchecked against measurements", "r²SCAN": 167.55, "RPBE": 167.33, "PBEsol": 167.35}, {"member": "bare NiAl(110)", "note": "2p3/2 of S in F3S, bonded to 3 F, and to Ni of the surface; its sort is unchecked against measurements", "r²SCAN": 167.43, "RPBE": 167.23, "PBEsol": 167.24}, {"member": "bare RuAl(110)", "note": "2p3/2 of S in F3S, bonded to 3 F, and to Ru of the surface; its sort is unchecked against measurements", "r²SCAN": 167.06, "RPBE": 166.89, "PBEsol": 166.89}], "agreement": {"margin": 0.1, "all methods": {"on_each_member's_sign": {"agree": 5, "disagree": 0}, "on_each_pair's_order": {"agree": 7, "disagree": 0, "too_close_to_tell": 3}}, "RPBE against r²SCAN": {"on_each_member's_sign": {"agree": 5, "disagree": 0}, "on_each_pair's_order": {"agree": 7, "disagree": 0, "too_close_to_tell": 3}, "mean_difference": -0.192, "mean_absolute_difference_as_percent_of_the_mean_size": 0.1, "mean_absolute_difference_in_changes_between_members_as_percent_of_their_mean_size": 4.9}, "PBEsol against r²SCAN": {"on_each_member's_sign": {"agree": 5, "disagree": 0}, "on_each_pair's_order": {"agree": 8, "disagree": 0, "too_close_to_tell": 2}, "mean_difference": -0.184, "mean_absolute_difference_as_percent_of_the_mean_size": 0.1, "mean_absolute_difference_in_changes_between_members_as_percent_of_their_mean_size": 3.3}}}, {"quantity": "shift from free SF6's S bonded to 6 F, in eV", "methods_and_checks": ["Plane-wave PAW DFT in VASP 6.6.1, as the difference of total energies with and without a core hole, corrected on a surface for the hole's periodic images. Each functional takes the same structure, which r²SCAN+rVV10 in our DFT code relaxed, mostly from a learned potential's proposal. Each element's binding energies are tied to one measured line, so the functionals' agreement on their size shows little, and it's their changes between members that test them. The runs have a frozen core, and on our test molecules r²SCAN's 2p shifts of Al, Si, P and S were on average 6 to 7% larger than all-electron PySCF's, by up to 0.6 eV, and some metals' were off by as large a share or more. A small shift whose initial- and final-state parts nearly cancel can be off by a larger one. A member with unlike atoms of an element gives the sort that its note names. Unless the quantity names an element, that atom can be of another element from one member to the next, as the one that binds comes first. Outside metals each face has its own zero, its vacuum level, so a change of binding energy between faces includes that of their potentials, and spectra wouldn't show it as it stands. Members can differ in their site and coverage, and their own records have the known errors."], "members": [{"member": "bare C54-TiSi₂(001)", "note": "2p3/2 of S in F3S, bonded to 3 F, and to Si of the surface; counted from free SF6's S bonded to 6 F; its sort is unchecked against measurements", "r²SCAN": -9.78, "RPBE": -9.53, "PBEsol": -9.35}, {"member": "bare CoSi₂(111), ending in a Si–Co–Si trilayer", "note": "2p3/2 of S in F3S, bonded to 3 F, and to Co of the surface; counted from free SF6's S bonded to 6 F; its sort is unchecked against measurements", "r²SCAN": -7.28, "RPBE": -7.18, "PBEsol": -7.06}, {"member": "bare NiSi(010), in the setting Pnma, whose b is the shortest axis", "note": "2p3/2 of S in F3S, bonded to 3 F, and to Ni of the surface; counted from free SF6's S bonded to 6 F; its sort is unchecked against measurements", "r²SCAN": -7.82, "RPBE": -7.69, "PBEsol": -7.49}, {"member": "bare NiAl(110)", "note": "2p3/2 of S in F3S, bonded to 3 F, and to Ni of the surface; counted from free SF6's S bonded to 6 F; its sort is unchecked against measurements", "r²SCAN": -7.83, "RPBE": -7.71, "PBEsol": -7.52}, {"member": "bare RuAl(110)", "note": "2p3/2 of S in F3S, bonded to 3 F, and to Ru of the surface; counted from free SF6's S bonded to 6 F; its sort is unchecked against measurements", "r²SCAN": -8.28, "RPBE": -8.09, "PBEsol": -7.88}], "agreement": {"margin": 0.1, "all methods": {"on_each_member's_sign": {"agree": 5, "disagree": 0}, "on_each_pair's_order": {"agree": 9, "disagree": 0, "too_close_to_tell": 1}}, "RPBE against r²SCAN": {"on_each_member's_sign": {"agree": 5, "disagree": 0}, "on_each_pair's_order": {"agree": 9, "disagree": 0, "too_close_to_tell": 1}, "mean_difference": 0.158, "mean_absolute_difference_as_percent_of_the_mean_size": 1.9, "mean_absolute_difference_in_changes_between_members_as_percent_of_their_mean_size": 6.8}, "PBEsol against r²SCAN": {"on_each_member's_sign": {"agree": 5, "disagree": 0}, "on_each_pair's_order": {"agree": 9, "disagree": 0, "too_close_to_tell": 1}, "mean_difference": 0.338, "mean_absolute_difference_as_percent_of_the_mean_size": 4.1, "mean_absolute_difference_in_changes_between_members_as_percent_of_their_mean_size": 9.3}}}, {"quantity": "F 1s binding energy from the Fermi level, in eV", "methods_and_checks": ["Plane-wave PAW DFT in VASP 6.6.1, as the difference of total energies with and without a core hole, corrected on a surface for the hole's periodic images. Each functional takes the same structure, which r²SCAN+rVV10 in our DFT code relaxed, mostly from a learned potential's proposal. Each element's binding energies are tied to one measured line, so the functionals' agreement on their size shows little, and it's their changes between members that test them. The runs have a frozen core, and on our test molecules r²SCAN's 2p shifts of Al, Si, P and S were on average 6 to 7% larger than all-electron PySCF's, by up to 0.6 eV, and some metals' were off by as large a share or more. A small shift whose initial- and final-state parts nearly cancel can be off by a larger one. A member with unlike atoms of an element gives the sort that its note names. Unless the quantity names an element, that atom can be of another element from one member to the next, as the one that binds comes first. Outside metals each face has its own zero, its vacuum level, so a change of binding energy between faces includes that of their potentials, and spectra wouldn't show it as it stands. Members can differ in their site and coverage, and their own records have the known errors."], "members": [{"member": "bare C54-TiSi₂(001)", "note": "1s of F, bonded to Ti of the surface; its sort is unchecked against measurements", "r²SCAN": 683.83, "RPBE": 683.76, "PBEsol": 683.89}, {"member": "bare CoSi₂(111), ending in a Si–Co–Si trilayer", "note": "1s of F, bonded to Si of the surface; its sort is unchecked against measurements", "r²SCAN": 684.74, "RPBE": 684.7, "PBEsol": 684.79}, {"member": "bare NiSi(010), in the setting Pnma, whose b is the shortest axis", "note": "1s of F, bonded to Si of the surface; its sort is unchecked against measurements", "r²SCAN": 685.05, "RPBE": 684.98, "PBEsol": 685.05}, {"member": "bare NiAl(110)", "note": "1s of F, bonded to 2 Al of the surface; its sort is unchecked against measurements", "r²SCAN": 684.83, "RPBE": 684.76, "PBEsol": 684.85}, {"member": "bare RuAl(110)", "note": "1s of F, bonded to 2 Al of the surface; its sort is unchecked against measurements", "r²SCAN": 684.78, "RPBE": 684.7, "PBEsol": 684.81}], "agreement": {"margin": 0.1, "all methods": {"on_each_member's_sign": {"agree": 5, "disagree": 0}, "on_each_pair's_order": {"agree": 7, "disagree": 0, "too_close_to_tell": 3}}, "RPBE against r²SCAN": {"on_each_member's_sign": {"agree": 5, "disagree": 0}, "on_each_pair's_order": {"agree": 7, "disagree": 0, "too_close_to_tell": 3}, "mean_difference": -0.066, "mean_absolute_difference_as_percent_of_the_mean_size": 0.0, "mean_absolute_difference_in_changes_between_members_as_percent_of_their_mean_size": 3.2}, "PBEsol against r²SCAN": {"on_each_member's_sign": {"agree": 5, "disagree": 0}, "on_each_pair's_order": {"agree": 7, "disagree": 0, "too_close_to_tell": 3}, "mean_difference": 0.032, "mean_absolute_difference_as_percent_of_the_mean_size": 0.0, "mean_absolute_difference_in_changes_between_members_as_percent_of_their_mean_size": 5.9}}}, {"quantity": "shift from free SF6's F bonded to S, in eV", "methods_and_checks": ["Plane-wave PAW DFT in VASP 6.6.1, as the difference of total energies with and without a core hole, corrected on a surface for the hole's periodic images. Each functional takes the same structure, which r²SCAN+rVV10 in our DFT code relaxed, mostly from a learned potential's proposal. Each element's binding energies are tied to one measured line, so the functionals' agreement on their size shows little, and it's their changes between members that test them. The runs have a frozen core, and on our test molecules r²SCAN's 2p shifts of Al, Si, P and S were on average 6 to 7% larger than all-electron PySCF's, by up to 0.6 eV, and some metals' were off by as large a share or more. A small shift whose initial- and final-state parts nearly cancel can be off by a larger one. A member with unlike atoms of an element gives the sort that its note names. Unless the quantity names an element, that atom can be of another element from one member to the next, as the one that binds comes first. Outside metals each face has its own zero, its vacuum level, so a change of binding energy between faces includes that of their potentials, and spectra wouldn't show it as it stands. Members can differ in their site and coverage, and their own records have the known errors."], "members": [{"member": "bare C54-TiSi₂(001)", "note": "1s of F, bonded to Ti of the surface; counted from free SF6's F bonded to S; its sort is unchecked against measurements", "r²SCAN": -7.29, "RPBE": -7.17, "PBEsol": -7.06}, {"member": "bare CoSi₂(111), ending in a Si–Co–Si trilayer", "note": "1s of F, bonded to Si of the surface; counted from free SF6's F bonded to S; its sort is unchecked against measurements", "r²SCAN": -4.85, "RPBE": -4.84, "PBEsol": -4.81}, {"member": "bare NiSi(010), in the setting Pnma, whose b is the shortest axis", "note": "1s of F, bonded to Si of the surface; counted from free SF6's F bonded to S; its sort is unchecked against measurements", "r²SCAN": -5.12, "RPBE": -5.07, "PBEsol": -5.01}, {"member": "bare NiAl(110)", "note": "1s of F, bonded to 2 Al of the surface; counted from free SF6's F bonded to S; its sort is unchecked against measurements", "r²SCAN": -5.22, "RPBE": -5.21, "PBEsol": -5.14}, {"member": "bare RuAl(110)", "note": "1s of F, bonded to 2 Al of the surface; counted from free SF6's F bonded to S; its sort is unchecked against measurements", "r²SCAN": -5.36, "RPBE": -5.31, "PBEsol": -5.19}], "agreement": {"margin": 0.1, "all methods": {"on_each_member's_sign": {"agree": 5, "disagree": 0}, "on_each_pair's_order": {"agree": 8, "disagree": 0, "too_close_to_tell": 2}}, "RPBE against r²SCAN": {"on_each_member's_sign": {"agree": 5, "disagree": 0}, "on_each_pair's_order": {"agree": 8, "disagree": 0, "too_close_to_tell": 2}, "mean_difference": 0.048, "mean_absolute_difference_as_percent_of_the_mean_size": 0.9, "mean_absolute_difference_in_changes_between_members_as_percent_of_their_mean_size": 5.1}, "PBEsol against r²SCAN": {"on_each_member's_sign": {"agree": 5, "disagree": 0}, "on_each_pair's_order": {"agree": 8, "disagree": 0, "too_close_to_tell": 2}, "mean_difference": 0.126, "mean_absolute_difference_as_percent_of_the_mean_size": 2.3, "mean_absolute_difference_in_changes_between_members_as_percent_of_their_mean_size": 9.2}}}, {"quantity": "shift from the substrate's own line, of a surface atom that the species has changed, in eV", "methods_and_checks": ["Plane-wave PAW DFT in VASP 6.6.1, as the difference of total energies with and without a core hole, corrected on a surface for the hole's periodic images. Each functional takes the same structure, which r²SCAN+rVV10 in our DFT code relaxed, mostly from a learned potential's proposal. Each element's binding energies are tied to one measured line, so the functionals' agreement on their size shows little, and it's their changes between members that test them. The runs have a frozen core, and on our test molecules r²SCAN's 2p shifts of Al, Si, P and S were on average 6 to 7% larger than all-electron PySCF's, by up to 0.6 eV, and some metals' were off by as large a share or more. A small shift whose initial- and final-state parts nearly cancel can be off by a larger one. A member with unlike atoms of an element gives the sort that its note names. Unless the quantity names an element, that atom can be of another element from one member to the next, as the one that binds comes first. Outside metals each face has its own zero, its vacuum level, so a change of binding energy between faces includes that of their potentials, and spectra wouldn't show it as it stands. Members can differ in their site and coverage, and their own records have the known errors."], "members": [{"member": "bare C54-TiSi₂(001)", "note": "2p3/2 of surface Ti bonded to 8 Si, and to F of the species; its sort is unchecked against measurements", "r²SCAN": 1.11, "RPBE": 1.04, "PBEsol": 1.03}, {"member": "bare CoSi₂(111), ending in a Si–Co–Si trilayer", "note": "2p3/2 of surface Co bonded to 6 Si, and to S of the species; its sort is unchecked against measurements", "r²SCAN": 0.87, "RPBE": 0.79, "PBEsol": 0.78}, {"member": "bare NiSi(010), in the setting Pnma, whose b is the shortest axis", "note": "2p3/2 of surface Ni bonded to 4 Si, and to S of the species; its sort is unchecked against measurements", "r²SCAN": 0.41, "RPBE": 0.37, "PBEsol": 0.36}, {"member": "bare NiAl(110)", "note": "2p3/2 of surface Ni bonded to 6 Al and 3 Ni, and to S of the species; its sort is unchecked against measurements", "r²SCAN": 0.94, "RPBE": 0.86, "PBEsol": 0.83}, {"member": "bare RuAl(110)", "note": "2p3/2 of surface Al bonded to 6 Ru and 2 Al, and to 2 F of the species; its sort is unchecked against measurements", "r²SCAN": 1.42, "RPBE": 1.36, "PBEsol": 1.31}], "agreement": {"margin": 0.1, "all methods": {"on_each_member's_sign": {"agree": 5, "disagree": 0}, "on_each_pair's_order": {"agree": 9, "disagree": 0, "too_close_to_tell": 1}}, "RPBE against r²SCAN": {"on_each_member's_sign": {"agree": 5, "disagree": 0}, "on_each_pair's_order": {"agree": 9, "disagree": 0, "too_close_to_tell": 1}, "mean_difference": -0.066, "mean_absolute_difference_as_percent_of_the_mean_size": 6.9, "mean_absolute_difference_in_changes_between_members_as_percent_of_their_mean_size": 4.4}, "PBEsol against r²SCAN": {"on_each_member's_sign": {"agree": 5, "disagree": 0}, "on_each_pair's_order": {"agree": 9, "disagree": 0, "too_close_to_tell": 1}, "mean_difference": -0.088, "mean_absolute_difference_as_percent_of_the_mean_size": 9.3, "mean_absolute_difference_in_changes_between_members_as_percent_of_their_mean_size": 6.6}}}]}